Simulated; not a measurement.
{"formula": "C12H12MnN10O2S2", "space_group": "P2_1/c", "property": "relaxed structure and formation energy", "method": {"name": "r²SCAN+rVV10", "program": "dft", "known_error": "On molecular and organic crystals with hydrogen in our tests, none with a Hubbard U, it put 14 formation energies 0.1 eV per atom below their measured enthalpies, and made volumes 5% too small, on average. Its competing phases and elements may have used any of our builds. Put on one zero, their energies agreed within 0.13 meV per atom in nine of ten, but about one magnetic run in fifty ended in another state."}, "notes": ["The hull is built from a list of measured and predicted phases of these elements, in the same method. Most of those were relaxed by a learned potential and then loosely by DFT, which in a few left the potential's cell as it was.", "In our tests the cohesive energies of 22 transition metals missed by 0.4 eV per atom on average, and a compound carries its elements' errors in proportion.", "The formation energy leaves out zero-point energy, which matters with so much hydrogen.", "The cohesive energy is relative to free atoms, and not to free molecules.", "An organic compound can lie far above the hull and still keep, since its bonds change only over high barriers.", "The groups are judged by their atoms' distances, and leave out bonds to metals.", "A label such as C1 counts that element's sites, in the structure's order.", "Our list of phases has no other structure of this formula, so none was compared.", "Without a U, the gap in r²SCAN+rVV10 of a compound with moments on an open d shell can be several times too narrow.", "r²SCAN+rVV10 can choose the wrong magnetic order, or give one to a crystal that really has none."], "caution": "Some of these results are doubtful; see the notes after them.", "structure": {"cell": {"a": 8.078, "b": 12.871, "c": 9.707, "beta": 121.21}, "sites": [["Mn", "2a", 0, 0, 0], ["C", "4e", 0.0973, 0.1457, 0.7821], ["C", "4e", 0.129, 0.5448, 0.8749], ["C", "4e", 0.1851, 0.6114, 0.1252], ["C", "4e", 0.3212, 0.6649, 0.5171], ["C", "4e", 0.3302, 0.5395, 0.1988], ["C", "4e", 0.3658, 0.0285, 0.6036], ["O", "4e", 0.2102, 0.1218, 0.148], ["N", "4e", 0.0116, 0.5664, 0.7186], ["N", "4e", 0.0601, 0.1766, 0.6382], ["N", "4e", 0.0845, 0.6118, 0.9626], ["N", "4e", 0.2354, 0.6004, 0.5412], ["N", "4e", 0.2673, 0.0268, 0.4438], ["H", "4e", 0.1586, 0.1923, 0.1352], ["H", "4e", 0.2119, 0.181, 0.8912], ["H", "4e", 0.1483, 0.6691, 0.1862], ["H", "4e", 0.2703, 0.1061, 0.2625], ["H", "4e", 0.419, 0.5368, 0.3286], ["H", "4e", 0.4807, 0.0855, 0.6619], ["S", "4e", 0.4372, 0.7528, 0.4805]], "relaxed_in": "r²SCAN+rVV10", "before_relaxation": {"source": "a measured one from the Crystallography Open Database", "space_group": "P2_1/c", "cell": {"a": 8.688, "b": 12.648, "c": 9.966, "beta": 122.34}, "sites": [["Mn", "2a", 0, 0, 0], ["C", "4e", 0.076, 0.1402, 0.7698], ["C", "4e", 0.143, 0.539, 0.8788], ["C", "4e", 0.2102, 0.6015, 0.13], ["C", "4e", 0.3196, 0.6581, 0.5289], ["C", "4e", 0.3438, 0.5296, 0.1962], ["C", "4e", 0.3713, 0.0369, 0.5992], ["O", "4e", 0.1922, 0.1316, 0.1273], ["N", "4e", 0.025, 0.5619, 0.7251], ["N", "4e", 0.034, 0.1701, 0.6268], ["N", "4e", 0.1073, 0.6043, 0.9689], ["N", "4e", 0.2245, 0.6008, 0.5407], ["N", "4e", 0.2744, 0.0337, 0.4422], ["H", "4e", 0.145, 0.189, 0.115], ["H", "4e", 0.1702, 0.1716, 0.8616], ["H", "4e", 0.1888, 0.6473, 0.1913], ["H", "4e", 0.272, 0.121, 0.216], ["H", "4e", 0.4178, 0.524, 0.3061], ["H", "4e", 0.4639, 0.0868, 0.6482], ["S", "4e", 0.4536, 0.7388, 0.5105]]}}, "values": {"formation_energy_eV_per_atom": -0.135, "energy_above_hull_meV_per_atom": 224, "cohesive_energy_eV_per_atom": 4.85, "band_gap_eV": 1.27, "gap_is_direct": false, "least_direct_gap_eV": 1.29, "density_g_per_cm3": 1.72, "volume_Å3_per_atom": 11.07, "magnetic_order": "antiferromagnetic", "kind_of_order_is_decided_in_this_method": false, "net_moment_μB_per_formula_unit": 0.0, "covalent_groups_of_non_metals_per_formula_unit": {"C5H4N4": 2, "CNS": 2, "H2O": 2}, "dimensions_of_bonding": 0, "is_polar": false, "nearest_neighbours_Å": {"O–H": 0.98, "C–H": 1.08, "C–N": 1.18, "C–S": 1.62, "Mn–N": 2.16}, "neighbours": {"Mn": "4 N (2 at 2.16 and 2 at 2.24 Å) and 2 O at 2.21 Å [MnN₄O₂ octahedron]", "C1": "1 H at 1.08 Å and 2 N at 1.33 and 1.35 Å (N–C–N 116°)", "C2": "3 N (1 at 1.33, 1 at 1.34 and 1 at 1.38 Å)", "C3 and C6": "1 H at 1.08 Å, 1 N at 1.33 to 1.35 Å and 1 C at 1.37 to 1.41 Å (N–C–C 116 to 124°)", "C4": "1 N at 1.18 Å and 1 S at 1.62 Å (N–C–S 179°)", "C5": "1 H at 1.08 Å and 2 C at 1.37 and 1.41 Å (C–C–C 119°)", "O": "2 H at 0.98 Å (105° apart) and 1 Mn at 2.21 Å", "N1": "2 C at 1.34 and 1.35 Å (104° apart) and 1 Mn at 2.24 Å", "N2": "1 C at 1.33 Å and 1 N at 1.35 Å (C–N–N 102°)", "N3": "2 C at 1.35 and 1.38 Å and 1 N at 1.35 Å", "N4": "1 C at 1.18 Å and 1 Mn at 2.16 Å (C–N–Mn 159°)", "N5": "2 C at 1.33 Å (116° apart)", "H1": "1 O at 0.98 Å, facing 1 N at 1.87 Å (O–H···N 172°)", "H2, H3, H5 and H6": "1 C at 1.08 Å", "H4": "1 O at 0.98 Å, facing 1 N at 2.05 Å (O–H···N 150°)", "S": "1 C at 1.62 Å"}, "lowest_mixture_of_other_formulas": [{"formula": "C3H6N6", "space_group": "P2_1/c", "share_of_atoms": 0.385, "formation_energy_eV_per_atom": -0.23}, {"formula": "NH4CH2O2N", "space_group": "Ibam", "share_of_atoms": 0.282, "formation_energy_eV_per_atom": -0.731, "structure_is_from": "the Materials Project"}, {"formula": "C", "share_of_atoms": 0.205}, {"formula": "MnS2", "space_group": "P-3m1", "share_of_atoms": 0.077, "formation_energy_eV_per_atom": -0.8, "structure_is_by_analogy": true}, {"formula": "N2", "space_group": "P4_2/mnm", "share_of_atoms": 0.051, "formation_energy_eV_per_atom": -0.047, "structure_is_from": "the Materials Project"}], "energy_above_that_mixture_meV_per_atom": 224}, "measured": ["Measured at an unlisted temperature: a = 8.688 Å, b = 12.648 Å, c = 9.966 Å and β = 122.34° (CrystEngComm, 2010; COD 7209325). The relaxed volume is 6.7% smaller. In the measured cell, the relaxed fractional coordinates put the farthest atom 0.51 Å from its measured place. One C atom's nearest N in the measured crystal lies at 1.15 Å, and in the relaxed one those two lie 1.18 Å apart. Either the calculation or the measurement may be at fault, since published coordinates are often much less sure than the cell."], "notes_on_the_results": {"notes": ["DFT reaches this structure both by itself and after a learned potential has taken the relaxation's first steps. No distortion of lower symmetry was looked for, except any that an order of spins or orbitals brings, so the crystal may be unstable against one.", "Its volume ends 7% smaller and its cell's a ends 7% shorter than in the measured structure from which it began. The calculation leaves out thermal and zero-point expansion.", "The strongest bonds, judged by their lengths, form separate MnC₁₂O₂N₁₀H₁₂S₂ groups, and the shortest contact between those is N–H at 1.87 Å. Between atoms other than H it is O–N at 2.84 Å.", "The formation energy is relative to antiferromagnetic δ-Mn (lower in r²SCAN+rVV10 than its usual form), graphite, O₂ molecules, N₂ molecules, H₂ molecules and orthorhombic S₈.", "The magnetic order is undecided, since the lowest states are too close to rank with confidence. The spins lie 8.1 Å or more apart and hardly couple, so they would be paramagnetic at all but the lowest temperatures.", "The band gap is indirect, from the zone-boundary point k = (0.5, 0.5, −0.5) to the zone-boundary point k = (0, 0.5, 0.5). The least direct gap lies at the zone-boundary point k = (0, 0, 0.5). Here k is in the reciprocal axes of the conventional cell."]}, "run_times": {"relaxation_and_ground_state": ["The learned potential PET-OMat, first guess at the structure, which DFT may not use (78 atoms): 39 s on 4 vCPUs (AMD EPYC).", "r²SCAN+rVV10 single point, 16 runs (spin-polarised): from 11 s (78 atoms, 16 k-points, light settings) to 2.1 min (156 atoms, 30 k-points, light settings) on 16 vCPUs, summing to 10 min.", "r²SCAN+rVV10 relaxation, 8 runs (spin-polarised): from 16 s (78 atoms, 12 k-points, 2 steps) to 5.1 min (156 atoms, 6 k-points, 19 steps) on 16 vCPUs, summing to 15 min.", "r²SCAN+rVV10 single point with band energies, 2 runs (78 atoms, 48 k-points, spin-polarised): 2.8 min (bands at 60 k-points) and 3.4 min (bands at 94 k-points) on 16 vCPUs (Intel Xeon).", "Together these used 8.4 vCPU-hours."]}}